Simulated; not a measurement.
{"formula": "CrAl3", "space_group": "C2/m", "property": "relaxed structure and formation energy", "method": {"name": "r²SCAN", "program": "dft", "known_error": "On magnetic metals in our tests, it missed measured formation enthalpies by 0.08 eV per atom and volumes by 2% on average. Its competing phases and elements may have used any of our builds. Put on one zero, their energies agreed within 0.13 meV per atom in nine of ten, but about one magnetic run in fifty ended in another state."}, "notes": ["A learned potential took the relaxation's first steps, and DFT finished it. No distortion of lower symmetry was looked for, except any that an order of spins or orbitals brings, so the crystal may be unstable against one.", "In our tests the cohesive energies of 22 transition metals missed by 0.4 eV per atom on average, and a compound carries its elements' errors in proportion.", "The states at the Fermi level are averaged over about 0.1 eV.", "A label such as Cr1 counts that element's sites, in the structure's order.", "The formation energy is relative to antiferromagnetic bcc Cr and fcc Al.", "r²SCAN puts the magnetic metals Cr, Fe and Co too low in energy beside many of their compounds, so one that has been made can seem unstable, most of all where that element is among its competing phases. In our tests, the formation energies of CoSb, Co₂P, Zr₂Co, HfCo₂, FeGe, FeSi and Cr₃Si lay about 0.1 to 0.2 eV per atom above measured ones, but those of Pt's alloys with Cr or Fe (CrPt₃, FePt, FePt₃ and Fe₃Pt) lay about as far below.", "r²SCAN can give a metal moments that are too large, or that the real one lacks, and can choose the wrong order."], "structure": {"cell": {"a": 16.126, "b": 3.777, "c": 8.026, "beta": 104.37}, "sites": [["Cr", "4i", 0.0676, 0, 0.1641], ["Cr", "4i", 0.3108, 0, 0.2791], ["Al", "4i", 0.0638, 0, 0.665], ["Al", "4i", 0.1876, 0, 0.9679], ["Al", "4i", 0.1885, 0, 0.472], ["Al", "4i", 0.3118, 0, 0.7826], ["Al", "4i", 0.4353, 0, 0.5935], ["Al", "4i", 0.4394, 0, 0.0892]], "relaxed_in": "r²SCAN", "before_relaxation": {"source": "a guess, made by putting other elements into another crystal's structure, and relaxing or resizing it with learned potentials", "space_group": "C2/m", "cell": {"a": 16.238, "b": 3.509, "c": 8.096, "beta": 103.22}, "sites": [["Cr", "4i", 0.0684, 0, 0.1669], ["Cr", "4i", 0.3101, 0, 0.2781], ["Al", "4i", 0.0655, 0, 0.6675], ["Al", "4i", 0.1876, 0, 0.964], ["Al", "4i", 0.189, 0, 0.4775], ["Al", "4i", 0.311, 0, 0.7807], ["Al", "4i", 0.4345, 0, 0.5918], ["Al", "4i", 0.4399, 0, 0.0865]]}}, "values": {"formation_energy_eV_per_atom": -0.144, "energy_above_hull_meV_per_atom": 56, "cohesive_energy_eV_per_atom": 3.71, "band_gap_eV": 0.0, "states_at_fermi_level_per_eV_per_atom": 0.38, "unenhanced_sommerfeld_coefficient_mJ_per_K2_per_mol_of_atoms": 0.91, "density_g_per_cm3": 3.73, "volume_Å3_per_atom": 14.8, "magnetic_order": "antiferromagnetic", "kind_of_order_is_decided_in_this_method": true, "net_moment_μB_per_formula_unit": 0.0, "dimensions_of_bonding": 3, "is_polar": false, "nearest_neighbours_Å": {"Cr–Al": 2.67, "Al–Al": 2.69}, "neighbours": {"Cr1": "11 Al at 2.67 to 2.80 Å and 1 Cr at 2.97 Å [cuboctahedron]", "Cr2": "12 Al at 2.69 to 2.86 Å [cuboctahedron]", "Al1 and Al5": "3 Cr at 2.72 to 2.81 Å and 9 Al at 2.70 to 2.92 Å [cuboctahedron]", "Al2 and Al3": "8 Al at 2.69 to 2.83 Å and 4 Cr at 2.74 to 2.79 Å [cuboctahedron]", "Al4": "4 Cr (2 at 2.67 and 2 at 2.69 Å) and 8 Al (2 at 2.75, 4 at 2.78 and 2 at 2.79 Å) [cuboctahedron]", "Al6": "7 Al at 2.69 to 2.83 Å and 5 Cr (2 at 2.75, 2 at 2.76 and 1 at 2.86 Å) [cuboctahedron]"}, "lowest_mixture_of_other_formulas": [{"formula": "Cr3Al8", "space_group": "C2/m", "share_of_atoms": 0.835, "formation_energy_eV_per_atom": -0.163, "structure_is_by_analogy": true}, {"formula": "Cr7Al45", "space_group": "C2/m", "share_of_atoms": 0.165, "formation_energy_eV_per_atom": -0.088, "structure_is_from": "the Materials Project"}], "energy_above_that_mixture_meV_per_atom": 6}, "measured": ["Measured on CrAl3 (phase not stated): formation enthalpy -12 kcal/mol (298 K)."], "notes_on_the_results": {"notes": ["The hull is built from a list of measured and predicted phases of these elements, in the same method. Most of those were relaxed by a learned potential and then loosely by DFT, which in a few left the potential's cell as it was. Where a further search of such a phase's structure and magnetic order ended lower and lowers the hull, that result counts.", "The crystal lies 56 meV per atom above another structure of this formula, one from the Materials Project in space group I4/mmm. That structure has a formation energy of −0.201 eV per atom and 14.5 Å³ per atom, and is listed with 4 atoms in its primitive cell. On its own mesh of k-points, that structure's gap is zero in r²SCAN."]}, "run_times": {"relaxation_and_ground_state": ["The learned potential PET-OMat, first guess at the structure, which DFT may not use (16 atoms): 9 s on 4 vCPUs (Intel Xeon).", "r²SCAN single point, 2 runs (16 atoms): 8 s (135 k-points, light settings) and 16 s (60 k-points, spin-polarised) on 4 vCPUs (AMD EPYC).", "r²SCAN single point, 37 runs (spin-polarised): from 5 s (16 atoms, 160 k-points, light settings) to 28 s (16 atoms, 450 k-points) on 16 vCPUs, summing to 7.2 min.", "r²SCAN relaxation, with its SCF unconverged (16 atoms, 192 k-points, spin-polarised, 3 steps): 2.6 min on 16 vCPUs (AMD EPYC).", "r²SCAN relaxation (16 atoms, 192 k-points, spin-polarised, 10 steps): 12 min on 16 vCPUs (AMD EPYC).", "r²SCAN relaxation, 4 runs (spin-polarised): from 15 s (16 atoms, 160 k-points, 4 steps) to 75 s (32 atoms, 96 k-points, 6 steps) on 16 vCPUs (AMD EPYC), summing to 2.6 min.", "r²SCAN single point with band energies (32 atoms, 198 k-points, bands at 154 k-points, spin-polarised): 68 s on 16 vCPUs (AMD EPYC).", "Together these used 7.0 vCPU-hours."]}}